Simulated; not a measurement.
{"formula": "TiPt", "space_group": "Pmma", "property": "relaxed structure and ground state", "method": {"name": "rev-vdW-DF2", "program": "VASP 6.6.1", "in_general": "The crystal is relaxed with density functional theory in VASP, a plane-wave PAW code, using rev-vdW-DF2, a nonlocal van der Waals functional, with spin. DFT starts from a learned potential's guess (PET-MAD or PET-OMat) where that lies near the starting structure, and from the starting structure too where the guess goes far. A few collinear magnetic orders are tried wherever a moment survives, and the relaxation keeps the starting symmetry unless such an order lowers it. All this is at 0 K, for perfectly ordered crystals, without zero-point energy, spin–orbit coupling or a Hubbard U. VASP gives the energies, forces and stresses, and our own optimiser moves the atoms and the cell, with the stress corrected for the finite cutoff."}, "structure": {"cell": {"a": 4.607, "b": 2.758, "c": 4.849}, "sites": [["Ti", "2e", 0.25, 0, 0.1971], ["Pt", "2f", 0.25, 0.5, 0.6889]], "relaxed_in": "rev-vdW-DF2", "starting_structure": "a calculated one from the Materials Project", "before_relaxation": {"space_group": "Pmma", "cell": {"a": 4.6, "b": 2.768, "c": 4.85}, "sites": [["Ti", "2e", 0.25, 0, 0.1988], ["Pt", "2f", 0.25, 0.5, 0.6878]]}}, "values": {"volume_Å3_per_atom": 15.4, "density_g_per_cm3": 13.1, "formation_energy_eV_per_atom": -0.944, "band_gap_eV": 0.0, "magnetic_order": "none"}, "notes_on_the_results": {"notes": ["Relaxed TiPt: space group Pmma, 4 atoms in the primitive cell, 15.40 Å³ per atom, 13.10 g/cm³", "Neighbours: Ti has 8 Pt (4 at 2.74, 2 at 2.75 and 2 at 2.82 Å) and 4 Ti (2 at 2.76 and 2 at 2.99 Å) [anticuboctahedron]. Pt has 8 Ti (4 at 2.74, 2 at 2.75 and 2 at 2.82 Å) and 4 Pt (2 at 2.76 and 2 at 2.94 Å) [anticuboctahedron].", "Formation energy: −0.944 eV per atom, from ω-Ti (space group P6/mmm; rev-vdW-DF2 puts this form 11 meV per atom lower than hcp Ti) and fcc Pt (space group Fm-3m).", "Magnetism: no moments. No lower state came from starting with parallel or opposed spins. The first, coarse run had moments, which died in the relaxation.", "Band gap (rev-vdW-DF2): none, so it is a metal. The density of states at the Fermi level, averaged over about 0.1 eV, is 1.01 per eV per atom."]}, "run_times": {"this_calculation": ["VASP, rev-vdW-DF2 single point, 9 runs (light settings): from 31 s (4 atoms, 400 k-points) to 1.7 min (8 atoms, 192 k-points, spin-polarised) on 16 vCPUs, summing to 9.8 min.", "The learned potential PET-OMat, finite-difference Hessian to precondition DFT's relaxation, 3 runs (4 atoms): 8 to 11 s each on 4 vCPUs (AMD EPYC), summing to 30 s.", "VASP, rev-vdW-DF2 relaxation, 3 runs (4 atoms, 3 steps): from 2.8 min (320 k-points, spin-polarised) to 5.2 min (1,792 k-points) on 16 vCPUs (AMD EPYC), summing to 11 min.", "VASP, rev-vdW-DF2 single point with band energies (4 atoms, 672 k-points, bands at 307 k-points): 85 s on 16 vCPUs (AMD EPYC).", "Together these used 6.0 vCPU-hours."]}}